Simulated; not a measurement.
{"material": "amorphous SiO₂/largely crystalline HfO₂ with an oxide layer of 75% Ga and 25% W", "family": "dipole layers between amorphous silica and largely crystalline hafnia", "design": {"dopant": "W", "codopant": "Ga", "share": 75}, "added_cations_1e14_per_cm2": {"Ga": 5.44, "W": 1.81}, "method": "Learned potentials made this structure. NEP89 quenched the two films, and PET-MAD relaxed them, and then, with every mass set to 25 u, melted the middle of the stack at 5000 K, held it at 3200 K for 4.5 ps, cooled it to 1400 K in 9 ps and then to 100 K, and relaxed it. r²SCAN at 500 eV (PAW, Γ point, dipole correction) then relaxed it for up to 12 steps, towards 0.12 eV/Å. Atoms tagged 0 stayed where the potentials put them, and those tagged 2 moved as one body. The undoped stacks' and crystalline oxides' values were calculated beforehand in the DFT code, with the same PAW files. A threshold shift is the vacuum step of a blank, which is the same stack with a layer of HfO₂, less this stack's.", "check_against_measurements": "This method missed its check: for six elements, differences between mean shifts were 0.32 V off, where 0.25 was allowed and predicting no change gives 0.44. That supports a large change's direction, and not its size. The other quantities are unchecked. No measured shift was compared for Ga. No measured shift was compared for W.", "limits": "There is no silicon channel, gate metal or fixed charge, and the layer was put at the interface by hand. The potentials have no explicit long-range electrostatics. PET-MAD's energies favour large dipoles more than r²SCAN's do, so it probably exaggerates differences between layers. The slab's free faces can set its gap. The melt's height is fixed by an assumed volume for each oxide, which the added thickness mostly repeats.", "note": "This is one small glass. Its step scatters from glass to glass by 0.6 to 1.2 V, depending on the layer, so only the mean of many is a prediction. A state's shares are as the DFT code divides it among the atoms, and another division would give other shares.", "zero_of_the_shifts": "The blank only adds HfO₂ to HfO₂, which should shift nothing, yet its vacuum step lies 0.26 ± 0.05 V from that of the stack with no layer, for an unknown cause. So the zero of these shifts is unsure by about that much, and those from the blank were mostly more negative than the measured ones.", "threshold_shift_of_all_cells_V": {"mean": 0.185, "standard_error": 0.071, "cells": 127, "mean_from_the_stack_with_no_layer": 0.453}, "r2SCAN": {"vacuum_step_hafnia_less_silica_eV": -2.903, "slab_gap_eV": 2.924, "highest_filled_state_shares": {"O": 0.95, "Si": 0.04, "Hf": 0.0, "Ga": 0.01, "W": 0.0}, "lowest_empty_state_shares": {"O": 0.39, "Si": 0.0, "Hf": 0.07, "Ga": 0.05, "W": 0.49}, "threshold_shift_V": 1.441, "largest_force_left_eV_per_angstrom": 0.055, "dopants": {"Ga": {"effective_coordination_number": 3.96, "oxygen_bond_angstrom": 1.85, "share_of_its_oxygens_on_Si": 0.33, "share_of_its_oxygens_on_Hf": 0.43}, "W": {"effective_coordination_number": 3.91, "oxygen_bond_angstrom": 1.788, "share_of_its_oxygens_on_Si": 0.0, "share_of_its_oxygens_on_Hf": 0.38}}, "Si_O_Si_bridges": 44, "oxygens_on_one_Si": 8, "O_O_bonds": 0}, "structure_from_the_learned_potentials": {"cell_angstrom": [10.5, 10.5, 29.0], "elements": "O Si O O O O O O O O O O O Si Si Si O O Si Si O O O O Si Si O Si Si O Si O Si O O O O Si O Si Si O O O Si O O O O O Si O O O O O O O Si O Si O Si O O Si Si Si Si O O O Hf O O Hf Hf O O O O O O O O O O O O Hf O O O Hf O Hf O O O O O O Hf O Hf O O Hf Hf Hf O O Hf O O O Hf Hf O O O O Hf O Hf Hf O Hf O Hf O Hf O O Hf Hf O O O Hf O O O Hf O O O O O O O Ga O O W O O W Ga Ga O Ga Ga O O O Ga", "tags": "01100111000100001100110111110001100100111000001010010110000111100011001111121122222111212221111211212221112211212222112211212122112221122211121211111111111111111111111", "positions_angstrom": [[9.02, 7.674, 5.995], [5.116, 7.945, 13.372], [3.05, 7.631, 10.809], [6.569, 7.898, 8.605], [5.704, 0.952, 7.647], [1.28, 8.313, 15.162], [4.899, 6.452, 12.724], [2.447, 1.562, 9.931], [7.184, 9.766, 6.057], [5.627, 4.313, 5.429], [6.888, 3.154, 7.314], [0.642, 4.13, 12.379], [9.786, 10.264, 5.954], [10.114, 6.482, 6.333], [3.222, 9.884, 6.275], [6.782, 3.162, 5.685], [9.966, 8.69, 12.551], [7.211, 5.565, 15.829], [4.653, 4.762, 6.695], [9.652, 3.538, 5.969], [5.768, 6.023, 10.344], [2.871, 10.462, 15.29], [3.261, 10.345, 7.827], [5.548, 2.656, 9.712], [5.969, 5.545, 11.888], [1.853, 7.0, 9.855], [1.985, 9.604, 9.804], [9.838, 7.719, 11.274], [9.175, 4.836, 8.591], [6.327, 1.685, 5.195], [5.993, 0.391, 6.123], [7.177, 10.049, 10.143], [3.234, 9.234, 10.758], [0.166, 2.249, 5.828], [3.303, 5.57, 6.27], [9.945, 6.22, 11.843], [5.41, 5.811, 7.66], [2.508, 6.942, 6.687], [4.664, 9.701, 10.145], [5.247, 2.549, 11.322], [7.757, 8.794, 9.305], [2.224, 7.022, 8.28], [3.272, 8.268, 6.195], [9.987, 6.098, 7.925], [8.67, 9.215, 6.485], [1.891, 0.118, 5.654], [8.461, 7.904, 10.447], [4.352, 3.371, 7.531], [5.924, 1.125, 11.748], [10.084, 5.055, 5.523], [0.534, 0.724, 6.357], [9.798, 4.343, 9.994], [1.067, 7.062, 5.976], [9.167, 9.863, 14.978], [3.72, 2.434, 11.873], [8.748, 9.251, 8.107], [8.274, 3.358, 5.114], [9.363, 3.619, 7.553], [5.638, 2.512, 8.12], [3.09, 10.306, 11.97], [5.897, 10.115, 11.133], [3.624, 8.16, 16.406], [0.248, 5.003, 11.142], [4.597, 10.316, 5.555], [0.81, 0.624, 7.987], [6.348, 6.304, 8.86], [2.575, 1.318, 11.575], [2.823, 8.849, 15.182], [2.168, 0.381, 8.877], [7.698, 5.417, 8.855], [5.808, 9.004, 12.32], [1.609, 5.489, 10.374], [7.382, 2.354, 18.431], [0.25, 8.842, 20.223], [9.034, 9.053, 18.262], [2.013, 0.78, 23.454], [2.068, 10.257, 19.811], [0.373, 0.841, 20.293], [3.762, 7.179, 23.885], [3.762, 9.986, 23.826], [7.261, 9.988, 23.834], [7.264, 1.929, 23.884], [3.763, 4.737, 23.831], [7.234, 3.655, 20.135], [7.292, 6.25, 19.952], [9.017, 6.591, 17.994], [9.003, 4.783, 21.878], [9.437, 2.153, 14.106], [9.011, 7.505, 22.07], [9.012, 0.783, 23.456], [5.511, 10.031, 21.872], [3.775, 8.883, 20.139], [1.968, 1.285, 18.364], [5.533, 10.337, 19.757], [0.166, 3.691, 20.16], [2.013, 6.031, 23.458], [3.358, 2.694, 16.626], [7.827, 1.589, 16.436], [9.002, 10.032, 21.872], [1.93, 8.954, 18.284], [7.26, 4.739, 23.839], [5.512, 4.783, 21.877], [5.514, 0.782, 23.458], [5.612, 8.964, 18.272], [5.524, 5.147, 19.762], [7.318, 0.898, 19.911], [3.762, 1.927, 23.884], [0.263, 3.368, 22.358], [2.064, 4.427, 16.349], [1.988, 5.179, 19.753], [2.01, 4.779, 21.876], [7.283, 8.9, 20.236], [3.764, 8.617, 22.355], [2.013, 2.252, 22.066], [5.513, 7.504, 22.073], [2.01, 10.028, 21.871], [3.754, 7.757, 18.297], [0.289, 7.742, 18.538], [0.26, 9.987, 23.824], [0.263, 7.179, 23.884], [3.782, 0.894, 20.05], [1.899, 3.812, 18.283], [0.263, 8.616, 22.354], [5.55, 3.882, 18.032], [7.263, 3.372, 22.361], [9.105, 10.391, 19.818], [7.264, 7.181, 23.886], [3.763, 3.368, 22.358], [1.964, 6.433, 18.045], [8.95, 5.035, 19.678], [0.264, 1.928, 23.883], [9.011, 6.033, 23.461], [5.515, 2.255, 22.072], [0.201, 6.21, 19.898], [7.277, 7.796, 18.575], [5.514, 6.032, 23.462], [9.013, 2.256, 22.07], [0.261, 4.737, 23.829], [1.677, 3.011, 14.881], [3.756, 2.349, 18.593], [3.839, 3.693, 20.143], [2.013, 7.502, 22.068], [3.789, 6.203, 19.824], [7.262, 8.622, 22.358], [9.151, 6.955, 15.006], [3.919, 5.375, 15.988], [7.385, 5.83, 12.621], [5.64, 6.429, 18.009], [3.656, 8.422, 13.849], [9.282, 1.597, 18.569], [1.23, 1.41, 12.413], [7.55, 6.687, 14.178], [0.468, 7.79, 10.127], [5.779, 3.926, 11.97], [9.252, 1.054, 15.496], [8.492, 4.115, 17.909], [0.21, 4.91, 16.177], [5.583, 4.793, 16.371], [10.197, 8.347, 14.304], [0.464, 2.241, 19.021], [5.739, 3.439, 15.37], [9.054, 5.512, 16.454], [0.601, 2.74, 13.405], [0.317, 1.218, 16.319], [5.521, 1.378, 18.296], [6.198, 7.807, 14.574], [2.207, 1.468, 15.851]]}, "structure_after_r2SCAN": {"cell_angstrom": [10.5, 10.5, 29.0], "elements": "O Si O O O O O O O O O O O Si Si Si O O Si Si O O O O Si Si O Si Si O Si O Si O O O O Si O Si Si O O O Si O O O O O Si O O O O O O O Si O Si O Si O O Si Si Si Si O O O Hf O O Hf Hf O O O O O O O O O O O O Hf O O O Hf O Hf O O O O O O Hf O Hf O O Hf Hf Hf O O Hf O O O Hf Hf O O O O Hf O Hf Hf O Hf O Hf O Hf O O Hf Hf O O O Hf O O O Hf O O O O O O O Ga O O W O O W Ga Ga O Ga Ga O O O Ga", "tags": "01100111000100001100110111110001100100111000001010010110000111100011001111121122222111212221111211212221112211212222112211212122112221122211121211111111111111111111111", "positions_angstrom": [[9.02, 7.674, 5.995], [5.209, 7.87, 13.346], [3.08, 7.605, 10.799], [6.569, 7.898, 8.605], [5.704, 0.952, 7.647], [1.391, 8.229, 15.157], [4.976, 6.36, 12.748], [2.467, 1.54, 9.954], [7.184, 9.766, 6.057], [5.627, 4.313, 5.429], [6.888, 3.154, 7.314], [0.66, 4.068, 12.349], [9.786, 10.264, 5.954], [10.114, 6.482, 6.333], [3.222, 9.884, 6.275], [6.782, 3.162, 5.685], [9.998, 8.66, 12.534], [7.375, 5.489, 15.764], [4.653, 4.762, 6.695], [9.652, 3.538, 5.969], [5.768, 5.998, 10.342], [3.007, 10.37, 15.276], [3.261, 10.345, 7.827], [5.554, 2.623, 9.717], [6.03, 5.485, 11.859], [1.882, 6.971, 9.849], [2.01, 9.596, 9.807], [9.867, 7.686, 11.252], [9.175, 4.836, 8.591], [6.327, 1.685, 5.195], [5.993, 0.391, 6.123], [7.231, 10.021, 10.157], [3.279, 9.205, 10.721], [0.166, 2.249, 5.828], [3.303, 5.57, 6.27], [10.014, 6.203, 11.86], [5.41, 5.811, 7.66], [2.508, 6.942, 6.687], [4.714, 9.658, 10.116], [5.284, 2.503, 11.32], [7.778, 8.767, 9.299], [2.224, 7.022, 8.28], [3.272, 8.268, 6.195], [9.987, 6.098, 7.925], [8.67, 9.215, 6.485], [1.891, 0.118, 5.654], [8.49, 7.855, 10.427], [4.352, 3.371, 7.531], [5.945, 1.071, 11.748], [10.084, 5.055, 5.523], [0.534, 0.724, 6.357], [9.797, 4.345, 9.997], [1.067, 7.062, 5.976], [9.286, 9.741, 14.97], [3.764, 2.398, 11.897], [8.748, 9.251, 8.107], [8.274, 3.358, 5.114], [9.363, 3.619, 7.553], [5.638, 2.512, 8.12], [3.17, 10.257, 11.957], [5.936, 10.068, 11.118], [3.764, 8.068, 16.361], [0.275, 4.973, 11.127], [4.597, 10.316, 5.555], [0.81, 0.624, 7.987], [6.348, 6.304, 8.86], [2.639, 1.269, 11.583], [2.941, 8.764, 15.153], [2.168, 0.381, 8.877], [7.698, 5.417, 8.855], [5.868, 8.928, 12.284], [1.635, 5.459, 10.367], [7.583, 2.264, 18.375], [0.46, 8.763, 20.166], [9.243, 8.977, 18.212], [2.235, 0.708, 23.395], [2.275, 10.183, 19.756], [0.581, 0.764, 20.266], [3.984, 7.107, 23.827], [3.984, 9.914, 23.768], [7.483, 9.916, 23.775], [7.486, 1.857, 23.826], [3.985, 4.664, 23.773], [7.454, 3.58, 20.088], [7.506, 6.175, 19.893], [9.22, 6.51, 17.935], [9.225, 4.711, 21.819], [9.523, 2.044, 14.09], [9.233, 7.432, 22.011], [9.234, 0.71, 23.398], [5.733, 9.959, 21.814], [3.994, 8.811, 20.09], [2.161, 1.211, 18.33], [5.74, 10.259, 19.691], [0.382, 3.612, 20.105], [2.235, 5.959, 23.4], [3.513, 2.595, 16.549], [7.966, 1.438, 16.445], [9.224, 9.96, 21.813], [2.139, 8.876, 18.247], [7.482, 4.667, 23.781], [5.734, 4.711, 21.818], [5.736, 0.709, 23.399], [5.822, 8.88, 18.216], [5.734, 5.07, 19.712], [7.524, 0.814, 19.857], [3.984, 1.855, 23.825], [0.485, 3.295, 22.299], [2.244, 4.352, 16.28], [2.202, 5.104, 19.692], [2.232, 4.706, 21.817], [7.5, 8.82, 20.18], [3.986, 8.545, 22.296], [2.235, 2.18, 22.008], [5.735, 7.432, 22.014], [2.232, 9.955, 21.812], [3.968, 7.675, 18.238], [0.502, 7.662, 18.475], [0.482, 9.914, 23.765], [0.485, 7.107, 23.825], [3.987, 0.82, 19.985], [2.108, 3.744, 18.225], [0.485, 8.544, 22.295], [5.715, 3.803, 17.995], [7.485, 3.3, 22.302], [9.315, 10.314, 19.764], [7.486, 7.108, 23.828], [3.985, 3.296, 22.299], [2.189, 6.356, 18.01], [9.155, 4.953, 19.604], [0.486, 1.856, 23.824], [9.233, 5.961, 23.402], [5.737, 2.182, 22.013], [0.405, 6.131, 19.832], [7.489, 7.718, 18.518], [5.736, 5.96, 23.403], [9.235, 2.184, 22.011], [0.483, 4.665, 23.77], [1.772, 2.95, 14.839], [3.958, 2.267, 18.522], [4.046, 3.608, 20.086], [2.234, 7.429, 22.01], [4.008, 6.126, 19.783], [7.484, 8.549, 22.299], [9.282, 6.865, 14.936], [4.106, 5.284, 15.926], [7.466, 5.777, 12.558], [5.846, 6.336, 17.951], [3.743, 8.334, 13.815], [9.487, 1.529, 18.544], [1.312, 1.318, 12.46], [7.66, 6.629, 14.11], [0.501, 7.766, 10.122], [5.846, 3.87, 11.966], [9.383, 0.933, 15.472], [8.675, 4.038, 17.845], [0.412, 4.903, 16.147], [5.766, 4.714, 16.33], [10.331, 8.253, 14.25], [0.671, 2.157, 18.98], [5.933, 3.327, 15.378], [9.226, 5.456, 16.367], [0.663, 2.684, 13.373], [0.465, 1.096, 16.264], [5.721, 1.293, 18.246], [6.307, 7.74, 14.539], [2.346, 1.401, 15.752]]}, "run_times": ["melt and quench of 2 cells with the learned potential PET-MAD, 64 runs (167 atoms): 2,090 to 6,713 s each on 4 vCPUs (AMD EPYC, Intel Xeon).", "r²SCAN relaxation, 127 runs (167 atoms): 114 to 1,337 s each on 16 vCPUs (AMD EPYC, Intel Xeon).", "HSE06 single point, 4 runs (167 atoms): 432 to 1,443 s each on 16 vCPUs (AMD EPYC, Intel Xeon)."]}